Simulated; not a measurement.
{"formula": "CaAgAlF6", "space_group": "P-31c", "property": "orbital make-up of the electronic states", "method": {"name": "r²SCAN, with Löwdin's projections of the states", "program": "our DFT code", "known_error": "In our tests on 61 crystals, our DFT code and VASP agreed within 0.05 eV on a centre and 1 point on a share nine times in ten, but another choice of orbitals often changes a share by 10 to 60% of itself, and typically moves a centre by 0.1 eV, or by 0.3 for an early metal's d and 0.7 for a metal's p."}, "notes": ["Our DFT code projects the states on free atoms' orbitals, made orthogonal by Löwdin's method, and our own script averages over energy, so counts and shares are approximate.", "A shell's centre is the mean energy of the middle 80% of its filled states, over all its element's atoms, and its marks are the means around their 10% and 90% points. Its count includes its share of the bonds, so a formally empty shell has one too.", "What a shell has below the lowest energy that is counted, as in the 2s bands of N, O and F, is left out, so its count can be short.", "Energies are from the valence-band top, and states are counted down to −12 eV. A shell may have gaps between its marks, so its centre is a mean and needn't be a level. Weight in a distant band can pull a mark far out, and the centre too.", "The shares of the highest filled and the lowest empty state are means over any states that are degenerate with them. Those within 0.3 eV can differ, since a flatter band nearby can outweigh that state.", "The empty d shell of Ca is projected on for the shares, and not for the counts.", "The d shell of Ca is wide enough to take in part of the neighbours' states, so its weight in the filled states can be too high.", "The remaining notes are on the crystal's structure and ground state.", "r²SCAN puts Cu's and Ag's filled d levels too high, so such a compound's gap is typically 1 to 2 eV too narrow, and can close."], "caution": "Some of these results are doubtful; see the notes after them.", "structure": {"cell": {"a": 5.589, "c": 9.226}, "sites": [["Ag", "2b", 0, 0, 0], ["Ca", "2c", "1/3", "2/3", 0.25], ["Al", "2d", "2/3", "1/3", 0.25], ["F", "12i", 0.0593, 0.4028, 0.6401]], "relaxed_in": "r²SCAN", "starting_structure": "a calculated one from the Alexandria database"}, "values": {"filled_shells": {"Ag 4d": {"electrons_per_atom": 10.0, "centre_eV": -0.56, "lower_mark_eV": -1.8, "upper_mark_eV": -0.1}, "Al 3p": {"electrons_per_atom": 0.5, "centre_eV": -5.29, "lower_mark_eV": -5.6, "upper_mark_eV": -4.0}, "F 2p": {"electrons_per_atom": 5.7, "centre_eV": -4.03, "lower_mark_eV": -5.6, "upper_mark_eV": -2.9}}, "shares_within_0.3_eV_of_the_valence_band_top_percent": {"Ag 4d": 86, "F 2p": 13, "the rest": 1}, "shares_within_0.3_eV_of_the_conduction_band_bottom_percent": {"F 2p": 3, "Al 3p": 1, "the rest": 95}, "shares_of_the_highest_filled_state_percent": {"Ag 4d": 83, "F 2p": 16, "the rest": 1}, "shares_of_the_lowest_empty_state_percent": {"F 2p": 2, "the rest": 98}}, "ground_state": {"method": "r²SCAN", "program": "our DFT code", "energy_above_hull_meV_per_atom": 61, "magnetic_order": "none"}, "notes_on_the_results": {"notes": ["The rest of the states lies in shells that aren't named, such as most elements' outer s, or in no orbital, as between the atoms. At the conduction-band bottom it is so large that the named shells are a poor description. Most metals' empty p shells aren't projected on, so their neighbours' counts and shares take in part of that weight."]}, "run_times": {"this_property": ["Our DFT code, r²SCAN single point with density of states, 2 runs (18 atoms, 75 k-points, 864-point k-mesh for the density of states): 13 to 21 s each on 16 vCPUs (AMD EPYC).", "Of these, the runs added for the analysis of the shells (methods run: r²SCAN) used 3.5 vCPU-minutes.", "Of these, the runs added for the analysis of the band edges (methods run: r²SCAN) used 5.6 vCPU-minutes.", "A calculation may also rest on runs that weren't added for it."]}}